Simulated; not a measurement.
{"formula": "WNi9Sn2", "space_group": "P4/mmm", "property": "orbital make-up of the electronic states", "method": {"name": "r²SCAN, with Löwdin's projections of the states", "program": "our DFT code", "known_error": "In our tests on 61 crystals, our DFT code and VASP agreed within 0.05 eV on a centre and 1 point on a share nine times in ten, but another choice of orbitals often changes a share by 10 to 60% of itself, and typically moves a centre by 0.1 eV, or by 0.3 for an early metal's d and 0.7 for a metal's p."}, "notes": ["Our DFT code projects the states on free atoms' orbitals, made orthogonal by Löwdin's method, and our own script averages over energy, so counts and shares are approximate.", "A shell's centre is the mean energy of the middle 80% of its filled states, over all its element's atoms, and its marks are the means around their 10% and 90% points. Its count includes its share of the bonds, so a formally empty shell has one too.", "Energies are from the Fermi level, and states are counted down to −12 eV, or −17 for W 5d, Sn 5s and Sn 5p. A shell may have gaps between its marks, so its centre is a mean and needn't be a level. Weight in a distant band can pull a mark far out, and the centre too.", "Densities of states are of both spins, and are converged to about 5%, except beside narrow peaks and in dips. Those at the Fermi level are averaged over about 0.1 eV, so beside a steep edge they take in its tail.", "The rest of the states lies in shells that aren't named, such as most elements' outer s, or in no orbital, as between the atoms. Most metals' empty p shells aren't projected on, so their neighbours' counts and shares take in part of that weight.", "These states are calculated without spin–orbit coupling, which would split Sn 5p and W 5d."], "structure": {"cell": {"a": 3.659, "c": 10.982}, "sites": [["W", "1a", 0, 0, 0], ["Ni", "1c", 0.5, 0.5, 0], ["Ni", "2e", 0, 0.5, 0.5], ["Ni", "2h", 0.5, 0.5, 0.3272], ["Ni", "4i", 0, 0.5, 0.1558], ["Sn", "2g", 0, 0, 0.3328]], "relaxed_in": "r²SCAN", "starting_structure": "a calculated one from the Alexandria database"}, "values": {"filled_shells": {"W 5d": {"electrons_per_atom": 5.0, "centre_eV": -4.16, "lower_mark_eV": -5.9, "upper_mark_eV": -1.5}, "Ni 3d": {"electrons_per_atom": 8.9, "centre_eV": -2.33, "lower_mark_eV": -4.2, "upper_mark_eV": -1.0}, "Sn 5s": {"electrons_per_atom": 1.4, "centre_eV": -8.94, "lower_mark_eV": -11.0, "upper_mark_eV": -3.8}, "Sn 5p": {"electrons_per_atom": 3.0, "centre_eV": -4.8, "lower_mark_eV": -7.6, "upper_mark_eV": -1.9}}, "states_at_the_fermi_level_per_eV_per_atom": 0.91, "mean_states_per_eV_per_atom_in_ranges_from_the_fermi_level": {"−1.5 to 0 eV": 1.23, "−0.3 to 0 eV": 0.42, "0 to 0.3 eV": 1.21, "0 to 1.5 eV": 0.66}, "shares_at_the_fermi_level_percent": {"Ni 3d": 66, "W 5d": 19, "Sn 5p": 9, "the rest": 5}, "states_at_the_fermi_level_per_eV_per_atom_of_its_element": {"W 5d": 2.05, "Ni 3d": 0.8, "Sn 5s": 0.015, "Sn 5p": 0.5}}, "ground_state": {"method": "r²SCAN", "program": "our DFT code", "energy_above_hull_meV_per_atom": 33, "magnetic_order": "none"}, "notes_on_the_results": {"notes": ["Within 1.5 eV of the Fermi level the density of states, per eV and atom and averaged over about 0.1 eV, is highest (2.57) at the lower end of that range. Within 1.5 eV of the Fermi level it is lowest (0.22) at −0.30 eV."]}, "run_times": {"this_property": ["Our DFT code, r²SCAN single point with density of states (12 atoms, 400 k-points, 1,944-point k-mesh for the density of states): 80 s on 16 vCPUs (Intel Xeon)."]}}